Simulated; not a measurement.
{"formula": "Sc3SbTe2", "space_group": "C2/c", "property": "electric field gradients and quadrupole couplings", "method": {"name": "r²SCAN+rVV10", "program": "dft", "known_error": "In our tests on 74 crystals, 83 quadrupole couplings of various elements lay typically 10% from the measured ones, and within 25% four times in five, though small ones can be far off."}, "notes": ["The gradients are for atoms at rest. Vzz is the tensor's principal value of largest size. A coupling is the size of eQVzz/h, for the isotope's tabulated quadrupole moment Q (Stone, IAEA, INDC(NDS)-0833, 2021). A site's number counts its element's sites in the structure's order.", "Spin–orbit coupling is left out, which can move the gradients at and beside Sb and Te. In our tests it moved some heavy elements' by next to nothing, and Bi's in Bi₂Se₃ by over half."], "structure": {"cell": {"a": 7.183, "b": 12.443, "c": 7.178, "beta": 109.53}, "sites": [["Sc", "4c", 0.25, 0.25, 0], ["Sc", "8f", 0.2347, 0.0791, 0.4975], ["Sb", "4e", 0, 0.9131, 0.25], ["Te", "4e", 0, 0.2538, 0.25], ["Te", "4e", 0, 0.5823, 0.25]], "relaxed_in": "r²SCAN+rVV10", "starting_structure": "a calculated one from the Alexandria database"}, "values": {"sites": {"Sc1": {"Vzz_1e21_V_per_m2": -2.24, "asymmetry": 0.07, "isotope": "45Sc", "quadrupole_coupling_size_MHz": 11.9, "highest_NQR_line_MHz": 2.55}, "Sc2": {"Vzz_1e21_V_per_m2": 1.1, "asymmetry": 0.2, "isotope": "45Sc", "quadrupole_coupling_size_MHz": 5.88, "highest_NQR_line_MHz": 1.25}, "Sb": {"Vzz_1e21_V_per_m2": -1.77, "asymmetry": 0.24, "Vzz_axis": "towards a neighbouring Sc", "isotope": "121Sb", "quadrupole_coupling_size_MHz": 23.3, "highest_NQR_line_MHz": 6.91}, "Te1": {"Vzz_1e21_V_per_m2": -1.22, "asymmetry": 0.12}, "Te2": {"Vzz_1e21_V_per_m2": 2.33, "asymmetry": 0.06}}}, "ground_state": {"method": "r²SCAN+rVV10", "program": "dft", "energy_above_hull_meV_per_atom": 41, "magnetic_order": "none"}, "notes_on_the_results": {"notes": ["By Löwdin's projections, Sb's p orbital along the axis of Vzz holds 1.38 electrons, and the two across it 1.38 each on average. These counts move charge from anions to cations, so they compare only between sites with like neighbours, and to about 0.03 electron. In our tests an imbalance of under 0.2 electron followed the gradient poorly.", "At Sc1, Sc2, Te1 and Te2, a coarser mesh of k-points may change the gradient by up to a quarter, or by 0.04 × 10²¹ V/m² where it is small."]}, "run_times": {"this_property": ["r²SCAN+rVV10 single point with electric field gradients, 2 runs (12 atoms): 19 s (288 k-points) and 31 s (600 k-points) on 16 vCPUs (AMD EPYC).", "r²SCAN+rVV10 single point (12 atoms, 288 k-points): 71 s on 16 vCPUs (AMD EPYC).", "Together these used 32 vCPU-minutes."]}}